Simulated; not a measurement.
{"material": "Sr₀.₅Pb₀.₅Zr₀.₅Sn₀.₅O₃/SrZrO₃ on KTaO₃(001)", "family": "junctions of perovskite oxides", "design": {"substrate": "KTaO3", "face": "001", "first": "Sr0.5Pb0.5Zr0.5Sn0.5O3", "second": "SrZrO3"}, "junction": "Sr₀.₅Pb₀.₅Zr₀.₅Sn₀.₅O₃/SrZrO₃ on KTaO₃(001)", "structure": "perovskite", "substrate": "KTaO₃", "face": "(001)", "method": {"program": "dft", "version": "0.2.0 for most permittivities and relaxations of superlattices", "settings": "PAW at 520 eV. Each layer is relaxed in r²SCAN as a strained bulk crystal. Its band edges are those of a dielectric-dependent hybrid, which is PBE0 with its share of exact exchange set once to the inverse of the layer's electronic permittivity in r²SCAN. r²SCAN adds the shifts from a finer k-mesh and from spin–orbit coupling. The potentials at the atoms of an r²SCAN superlattice line up the two layers, whose middles are held while the interfaces relax, and the barriers are the mean of its two interfaces'."}, "check_against_measurements": {"summary": "The barrier for holes was compared with five measured junctions (Schafranek et al., 2011; Treske et al., 2015; Baniecki et al., 2017; Kim et al., 2019; Hoffmann et al., 2026), which are too few for a verdict. Two of the five are photoemission values that their authors think 0.3 and 0.4 eV too small, and two more junctions were left out since laboratories disagree. Its mean error was 0.58 eV in a value, more than the measured values' mean size of 0.34 eV, and 0.43 eV in a change between two junctions, which beats predicting no change (0.73 eV) only through one of the five. Two barriers calculated as 1.1 eV were measured as 0.16 and 0.30 eV, and one calculated as −0.54 eV as 0.15 eV. HSE06, which hadn't been chosen beforehand, did better on the same five, with 0.37 eV in a value and 0.16 eV in a change. The barrier for electrons did worse than predicting no change, with a mean error of 1.2 eV on six junctions, whose values were derived from valence offsets and gaps, or from tunnelling fits that their authors call underestimates (Kim et al., 2017 and 2019; Cho et al., 2021). Alloys and the gaps are unchecked.", "properties": {"barrier for holes": {"bar": "missed, with too few cases, an error in a change of 0.43 eV, against a bar of 0.35 and 0.73 for predicting no change, and an error in a value of 0.58 eV, against a bar of 0.17", "least_change_taken_as_resolved": "0.75 eV"}}, "failed": {"barrier for electrons": "an error in a change of 0.83 eV, against a bar of 0.13 and 0.27 for predicting no change"}}, "warnings": "An alloy is one small ordered cell, the interfaces are undoped, and the atoms don't vibrate. Whether a layer could be grown, or would relax its strain, separate or take another structure, is untested. Each bulk layer keeps a centre of inversion, so a ferroelectric is calculated unpolarised. The superlattice's free planes can polarise. In five junctions with a titanate, barring their moves in the plane changed the r²SCAN line-up by up to 0.05 eV. Relaxed in the DFT code's r²SCAN, eleven alloys' lattice constants lay from 0.1% below to 0.8% above the interpolated ones, so an alloy's strains can be out by that much. Two B cations in equal amounts are in rock-salt order, whose gap may be far from a random alloy's. The layers share an AO plane at one interface and a BO₂ plane at the other, and the barriers are the mean of the two. Those planes leave no charge even where the cations' valences differ, so any electron gas is left out.", "definitions": "The barrier for electrons is the second layer's conduction edge less the first's, and that for holes is the first's valence edge less the second's. Of the four methods, the last is the result, and the only one that the check against measurements speaks of. The substrate only sets the lattice in the plane. Strain is positive under tension, against a lattice that in an alloy is interpolated linearly between calculated ones.", "barriers_from_the_first_layer_into_the_second_eV": {"r²SCAN": {"electrons": -0.117, "holes": 0.746}, "HSE06": {"electrons": -0.023, "holes": 1.031}, "dielectric-dependent hybrid": {"electrons": 0.069, "holes": 1.152}, "that hybrid with spin–orbit coupling": {"electrons": 0.636, "holes": 1.134}}, "calculated_alignment": "straddling (type I)", "layers": [{"material": "Sr₀.₅Pb₀.₅Zr₀.₅Sn₀.₅O₃", "is_an_ordered_model_of_an_alloy": true, "strains_along_the_cell_vectors_in_the_plane_percent": [-2.45, -2.45], "principal_strains_in_the_plane_percent": [-2.45, -2.45], "strain_along_the_growth_percent": 2.6, "mean_bonds_A": {"Zr–O": 2.079, "Sn–O": 2.05}, "mean_B_O_B_angles_degrees": {"in the plane": 155.4, "across the plane": 168.4}, "electronic_permittivity_r2scan": 4.81, "share_of_exact_exchange": 0.208, "orbitals_of_the_edges_r2scan": {"valence": {"O 2p": 0.737, "Pb 6s": 0.248}, "conduction": {"O 2s": 0.156, "O 2p": 0.087, "Zr 5s": 0.014, "Zr 4d": 0.193, "Sn 5s": 0.113, "Pb 6p": 0.432}}, "gap_eV": {"r²SCAN": 3.665, "HSE06": 4.338, "dielectric-dependent hybrid": 4.721, "that hybrid with spin–orbit coupling": 4.127}, "structure_before_relaxing_A": {"symbols": ["O", "O", "O", "O", "O", "O", "O", "O", "O", "O", "O", "O", "Zr", "Sn", "Sn", "Zr", "Sr", "Pb", "Sr", "Pb"], "cell": [[5.643, 0.0, 0.0], [0.0, 5.643, 0.0], [0.0, 0.0, 8.303905]], "positions": [[1.269675, 1.551825, -0.207603], [4.091175, 1.269675, 0.207603], [1.551825, 4.373325, -0.207603], [4.373325, 4.091175, 0.207603], [0.282142, 0.0, 2.075976], [2.539358, 2.8215, 2.075976], [1.551825, 1.269675, 4.359556], [4.373325, 1.551825, 3.944349], [1.269675, 4.091175, 4.359556], [4.091175, 4.373325, 3.944349], [-0.282142, 0.0, 6.227929], [3.103642, 2.8215, 6.227929], [0.0, 0.0, 0.0], [2.8215, 2.8215, 0.0], [0.0, 0.0, 4.151953], [2.8215, 2.8215, 4.151953], [2.8215, 0.0, 2.075976], [0.0, 2.8215, 2.075976], [2.8215, 0.0, 6.227929], [0.0, 2.8215, 6.227929]]}, "structure_after_relaxing_A": {"symbols": ["O", "O", "O", "O", "O", "O", "O", "O", "O", "O", "O", "O", "Zr", "Sn", "Sn", "Zr", "Sr", "Pb", "Sr", "Pb"], "cell": [[5.643, 0.0, 0.0], [0.0, 5.643, 0.0], [-0.029181, -0.042968, 8.394085]], "positions": [[1.100893, 1.673619, 8.384907], [3.907265, 1.107923, 0.151864], [1.706554, 4.492109, 8.24222], [4.512926, 3.926413, 0.009178], [0.125213, -0.177604, 2.108975], [2.644509, 2.938003, 2.0857], [1.694451, 1.067562, 4.202851], [4.498754, 1.647088, 4.017999], [1.115065, 3.952944, 4.376086], [3.919368, 4.53247, 4.191234], [5.488606, 0.134636, 6.285109], [2.96931, 2.662029, 6.308385], [-0.0, 0.0, 0.0], [2.8215, 2.8215, 0.0], [-0.01459, -0.021484, 4.197042], [2.80691, 2.800016, 4.197042], [2.808304, -0.021777, 2.117529], [0.06177, 2.883734, 2.083276], [2.805515, -0.021191, 6.276556], [-0.090951, 2.716298, 6.310809]]}}, {"material": "SrZrO₃", "is_an_ordered_model_of_an_alloy": false, "strains_along_the_cell_vectors_in_the_plane_percent": [-2.91, -2.91], "principal_strains_in_the_plane_percent": [-2.91, -2.91], "strain_along_the_growth_percent": 2.93, "mean_bonds_A": {"Zr–O": 2.08}, "mean_B_O_B_angles_degrees": {"in the plane": 150.8, "across the plane": 175.5}, "electronic_permittivity_r2scan": 4.27, "share_of_exact_exchange": 0.234, "orbitals_of_the_edges_r2scan": {"valence": {"O 2p": 0.988, "Zr 4p": 0.011}, "conduction": {"O 2p": 0.037, "Zr 4d": 0.96}}, "gap_eV": {"r²SCAN": 4.294, "HSE06": 5.346, "dielectric-dependent hybrid": 5.942, "that hybrid with spin–orbit coupling": 5.897}, "structure_before_relaxing_A": {"symbols": ["O", "O", "O", "O", "O", "O", "O", "O", "O", "O", "O", "O", "Zr", "Zr", "Zr", "Zr", "Sr", "Sr", "Sr", "Sr"], "cell": [[5.643, 0.0, 0.0], [0.0, 5.643, 0.0], [0.0, 0.0, 8.366834]], "positions": [[1.269675, 1.551825, -0.209156], [4.091175, 1.269675, 0.209156], [1.551825, 4.373325, -0.209156], [4.373325, 4.091175, 0.209156], [0.28217, 0.0, 2.091708], [2.53933, 2.8215, 2.091708], [1.551825, 1.269675, 4.392573], [4.373325, 1.551825, 3.974261], [1.269675, 4.091175, 4.392573], [4.091175, 4.373325, 3.974261], [-0.28217, 0.0, 6.275125], [3.10367, 2.8215, 6.275125], [0.0, 0.0, 0.0], [2.8215, 2.8215, 0.0], [0.0, 0.0, 4.183417], [2.8215, 2.8215, 4.183417], [2.8215, 0.0, 2.091708], [0.0, 2.8215, 2.091708], [2.8215, 0.0, 6.275125], [0.0, 2.8215, 6.275125]]}, "structure_after_relaxing_A": {"symbols": ["O", "O", "O", "O", "O", "O", "O", "O", "O", "O", "O", "O", "Zr", "Zr", "Zr", "Zr", "Sr", "Sr", "Sr", "Sr"], "cell": [[5.643, 0.0, 0.0], [0.0, 5.643, 0.0], [0.0, -0.013541, 8.460577]], "positions": [[1.044748, 1.763244, 8.408936], [3.866248, 1.044715, 0.051641], [1.776752, 4.584744, 8.408936], [4.598252, 3.866215, 0.051641], [0.083104, -0.003385, 2.115144], [2.738396, 2.818115, 2.115144], [1.776752, 1.037945, 4.28193], [4.598252, 1.770014, 4.178648], [1.044748, 3.859445, 4.28193], [3.866248, 4.591514, 4.178648], [5.559896, -0.010156, 6.345433], [2.904604, 2.811344, 6.345433], [-0.0, -0.0, -0.0], [2.8215, 2.8215, 0.0], [0.0, -0.00677, 4.230289], [2.8215, 2.81473, 4.230289], [2.802171, -0.003385, 2.115144], [0.019329, 2.818115, 2.115144], [2.840829, -0.010156, 6.345433], [-0.019329, 2.811344, 6.345433]]}}], "superlattice": {"thicknesses_A": {"Sr₀.₅Pb₀.₅Zr₀.₅Sn₀.₅O₃": 23.1, "SrZrO₃": 27.5}, "atoms_held": [1, 3, 6, 8, 11, 14, 17, 20, 23, 26, 29, 31, 34, 36, 39, 42, 45, 48, 51, 53, 56, 59, 63, 66, 70, 73, 76, 79, 82, 85, 89, 92, 95, 98, 102, 105, 108, 111, 115, 118], "structure_before_relaxing_A": {"symbols": ["O", "O", "O", "O", "O", "O", "O", "O", "O", "O", "O", "O", "O", "O", "O", "O", "O", "O", "O", "O", "O", "O", "O", "O", "O", "O", "O", "O", "O", "O", "O", "O", "O", "Zr", "Zr", "Zr", "Sn", "Sn", "Sn", "Sn", "Sn", "Zr", "Zr", "Zr", "Sr", "Sr", "Sr", "Pb", "Pb", "Pb", "Sr", "Sr", "Pb", "Pb", "Pb", "O", "O", "O", "O", "O", "O", "O", "O", "O", "O", "O", "O", "O", "O", "O", "O", "O", "O", "O", "O", "O", "O", "O", "O", "O", "O", "O", "O", "O", "O", "O", "O", "O", "O", "O", "O", "O", "O", "O", "Zr", "Zr", "Zr", "Zr", "Zr", "Zr", "Zr", "Zr", "Zr", "Zr", "Zr", "Zr", "Zr", "Sr", "Sr", "Sr", "Sr", "Sr", "Sr", "Sr", "Sr", "Sr", "Sr", "Sr", "Sr", "Sr"], "cell": [[5.643, 0.0, 0.0], [0.0, 5.643, 0.0], [-0.080248, -0.16217, 50.580609]], "positions": [[1.049826, 1.554417, 50.571431], [1.100893, 1.673619, 8.384907], [1.071712, 1.630651, 16.778992], [3.878084, 1.064955, 8.545949], [3.848903, 1.021987, 16.940034], [1.655487, 4.372907, 50.428744], [1.706554, 4.492109, 8.24222], [1.677373, 4.449141, 16.636305], [4.483745, 3.883445, 8.403263], [4.454564, 3.840477, 16.797348], [0.125213, 5.465396, 2.108975], [0.096032, 5.422428, 10.50306], [0.066851, 5.37946, 18.897145], [2.644509, 2.938003, 2.0857], [2.615328, 2.895035, 10.479785], [2.586147, 2.852067, 18.87387], [1.694451, 1.067562, 4.202851], [1.66527, 1.024594, 12.596936], [1.636089, 0.981626, 20.991021], [4.498754, 1.647088, 4.017999], [4.469573, 1.60412, 12.412084], [4.440392, 1.561152, 20.806169], [1.115065, 3.952944, 4.376086], [1.085884, 3.909976, 12.770171], [1.056703, 3.867008, 21.164256], [3.919368, 4.53247, 4.191234], [3.890187, 4.489502, 12.585319], [3.861006, 4.446534, 20.979404], [5.488606, 0.134636, 6.285109], [5.459425, 0.091668, 14.679194], [2.96931, 2.662029, 6.308385], [2.940129, 2.619061, 14.70247], [2.910948, 2.576093, 23.096555], [-0.0, -0.0, 0.0], [5.613819, 5.600032, 8.394085], [5.584638, 5.557064, 16.78817], [2.792319, 2.778532, 8.394085], [2.763138, 2.735564, 16.78817], [5.62841, 5.621516, 4.197042], [5.599229, 5.578548, 12.591127], [5.570048, 5.53558, 20.985212], [2.80691, 2.800016, 4.197042], [2.777729, 2.757048, 12.591127], [2.748548, 2.71408, 20.985212], [2.808304, 5.621223, 2.117529], [2.779123, 5.578255, 10.511614], [2.749942, 5.535287, 18.905699], [0.06177, 2.883734, 2.083276], [0.032589, 2.840766, 10.477361], [0.003408, 2.797798, 18.871446], [2.805515, 5.621809, 6.276556], [2.776334, 5.578841, 14.670641], [5.552049, 2.716298, 6.310809], [5.522868, 2.67333, 14.704894], [5.493687, 2.630362, 23.098979], [0.9645, 1.655238, 25.147237], [0.9645, 1.641697, 33.607814], [0.9645, 1.628156, 42.068391], [3.786, 0.923168, 25.250519], [3.786, 0.909627, 33.711096], [3.786, 0.896086, 42.171673], [3.866248, 1.044715, 0.051641], [1.696504, 4.476738, 25.147237], [1.696504, 4.463197, 33.607814], [1.696504, 4.449656, 42.068391], [4.518004, 3.744668, 25.250519], [4.518004, 3.731127, 33.711096], [4.518004, 3.717586, 42.171673], [4.598252, 3.866215, 0.051641], [0.002856, 5.518068, 27.314022], [0.002856, 5.504527, 35.774599], [0.002856, 5.490986, 44.235176], [2.658148, 2.696568, 27.314022], [2.658148, 2.683027, 35.774599], [2.658148, 2.669486, 44.235176], [1.696504, 0.916398, 29.480808], [1.696504, 0.902857, 37.941385], [1.696504, 0.889316, 46.401962], [4.518004, 1.648467, 29.377526], [4.518004, 1.634926, 37.838103], [4.518004, 1.621385, 46.29868], [0.9645, 3.737898, 29.480808], [0.9645, 3.724357, 37.941385], [0.9645, 3.710816, 46.401962], [3.786, 4.469967, 29.377526], [3.786, 4.456426, 37.838103], [3.786, 4.442885, 46.29868], [5.479648, 5.524838, 23.083734], [5.479648, 5.511297, 31.544311], [5.479648, 5.497756, 40.004888], [5.479648, 5.484215, 48.465465], [2.824356, 2.689797, 31.544311], [2.824356, 2.676256, 40.004888], [2.824356, 2.662715, 48.465465], [5.562752, 5.521453, 25.198878], [5.562752, 5.507912, 33.659455], [5.562752, 5.494371, 42.120032], [2.741252, 2.699953, 25.198878], [2.741252, 2.686412, 33.659455], [2.741252, 2.672871, 42.120032], [2.8215, 2.8215, -0.0], [5.562752, 5.514683, 29.429167], [5.562752, 5.501142, 37.889744], [5.562752, 5.487601, 46.350321], [2.741252, 2.693183, 29.429167], [2.741252, 2.679642, 37.889744], [2.741252, 2.666101, 46.350321], [2.721923, 5.518068, 27.314022], [2.721923, 5.504527, 35.774599], [2.721923, 5.490986, 44.235176], [5.582081, 2.696568, 27.314022], [5.582081, 2.683027, 35.774599], [-0.060919, 2.669486, 44.235176], [2.760581, 5.524838, 23.083734], [2.760581, 5.511297, 31.544311], [2.760581, 5.497756, 40.004888], [2.760581, 5.484215, 48.465465], [5.543423, 2.689797, 31.544311], [5.543423, 2.676256, 40.004888], [5.543423, 2.662715, 48.465465]]}, "structure_after_relaxing_A": {"symbols": ["O", "O", "O", "O", "O", "O", "O", "O", "O", "O", "O", "O", "O", "O", "O", "O", "O", "O", "O", "O", "O", "O", "O", "O", "O", "O", "O", "O", "O", "O", "O", "O", "O", "Zr", "Zr", "Zr", "Sn", "Sn", "Sn", "Sn", "Sn", "Zr", "Zr", "Zr", "Sr", "Sr", "Sr", "Pb", "Pb", "Pb", "Sr", "Sr", "Pb", "Pb", "Pb", "O", "O", "O", "O", "O", "O", "O", "O", "O", "O", "O", "O", "O", "O", "O", "O", "O", "O", "O", "O", "O", "O", "O", "O", "O", "O", "O", "O", "O", "O", "O", "O", "O", "O", "O", "O", "O", "O", "O", "Zr", "Zr", "Zr", "Zr", "Zr", "Zr", "Zr", "Zr", "Zr", "Zr", "Zr", "Zr", "Zr", "Sr", "Sr", "Sr", "Sr", "Sr", "Sr", "Sr", "Sr", "Sr", "Sr", "Sr", "Sr", "Sr"], "cell": [[5.643, 0.0, 0.0], [0.0, 5.643, 0.0], [-0.080248, -0.16217, 50.580609]], "positions": [[0.978853, 1.602975, 50.5036], [1.100893, 1.673619, 8.384907], [1.073392, 1.631288, 16.779984], [3.878084, 1.064955, 8.545949], [3.850335, 1.022104, 16.939616], [1.692514, 4.431254, 50.437019], [1.706554, 4.492109, 8.24222], [1.678699, 4.450188, 16.633149], [4.483745, 3.883445, 8.403263], [4.456917, 3.840695, 16.795655], [0.114852, 5.457857, 2.106048], [0.096032, 5.422428, 10.50306], [0.070489, 5.374094, 18.89723], [2.649136, 2.93061, 2.092982], [2.615328, 2.895035, 10.479785], [2.589764, 2.85799, 18.867648], [1.689685, 1.068048, 4.204019], [1.66527, 1.024594, 12.596936], [1.640951, 0.983882, 20.986322], [4.490453, 1.64182, 4.014232], [4.469573, 1.60412, 12.412084], [4.439329, 1.555297, 20.805649], [1.118256, 3.959016, 4.381423], [1.085884, 3.909976, 12.770171], [1.064008, 3.869827, 21.170968], [3.918905, 4.529421, 4.197179], [3.890187, 4.489502, 12.585319], [3.868658, 4.446508, 20.982023], [5.487747, 0.135115, 6.286678], [5.459425, 0.091668, 14.679194], [2.967191, 2.659424, 6.3152], [2.940129, 2.619061, 14.70247], [2.908972, 2.586088, 23.092624], [0.002774, 0.006841, -0.012533], [5.613819, 5.600032, 8.394085], [5.586633, 5.557753, 16.787807], [2.792319, 2.778532, 8.394085], [2.764839, 2.736482, 16.785454], [5.624859, 5.62175, 4.198009], [5.599229, 5.578548, 12.591127], [5.576978, 5.538023, 20.987593], [2.803795, 2.799281, 4.207723], [2.777729, 2.757048, 12.591127], [2.754482, 2.717024, 20.977336], [2.808319, 5.624208, 2.137361], [2.779123, 5.578255, 10.511614], [2.754591, 5.536768, 18.903911], [0.062277, 2.890972, 2.060582], [0.032589, 2.840766, 10.477361], [0.006242, 2.801915, 18.870682], [2.803787, 5.621896, 6.278844], [2.776334, 5.578841, 14.670641], [5.552838, 2.717688, 6.313444], [5.522868, 2.67333, 14.704894], [5.496182, 2.634251, 23.122835], [0.965322, 1.645849, 25.244093], [0.9645, 1.641697, 33.607814], [0.967929, 1.626929, 42.072161], [3.786115, 0.922629, 25.328259], [3.786, 0.909627, 33.711096], [3.790634, 0.900122, 42.18189], [3.867586, 1.04392, 0.112011], [1.692972, 4.473855, 25.077547], [1.696504, 4.463197, 33.607814], [1.699575, 4.45228, 42.054849], [4.50315, 3.752236, 25.262921], [4.518004, 3.731127, 33.711096], [4.521041, 3.716767, 42.158335], [4.596435, 3.871788, -0.051626], [0.021162, 5.445739, 27.314209], [0.002856, 5.504527, 35.774599], [0.006806, 5.454961, 44.229748], [2.646715, 2.766891, 27.319588], [2.658148, 2.683027, 35.774599], [2.647865, 2.705625, 44.228513], [1.686403, 0.918409, 29.460862], [1.696504, 0.902857, 37.941385], [1.69776, 0.89344, 46.367398], [4.502904, 1.635014, 29.35177], [4.518004, 1.634926, 37.838103], [4.522135, 1.625284, 46.243478], [0.956523, 3.731685, 29.520711], [0.9645, 3.724357, 37.941385], [0.977427, 3.724083, 46.428589], [3.780166, 4.468225, 29.402281], [3.786, 4.456426, 37.838103], [3.792689, 4.442263, 46.315674], [5.447013, 5.696024, 23.081066], [5.480045, 5.531845, 31.545251], [5.479648, 5.497756, 40.004888], [5.45625, 5.555733, 48.457209], [2.831894, 2.668972, 31.546066], [2.824356, 2.676256, 40.004888], [2.842064, 2.587506, 48.450644], [5.556257, 5.514408, 25.199462], [5.562752, 5.507912, 33.659455], [5.565356, 5.493555, 42.117066], [2.732122, 2.694186, 25.20807], [2.741252, 2.686412, 33.659455], [2.74345, 2.676033, 42.116721], [2.828933, 2.826285, -0.018739], [5.557604, 5.507059, 29.429887], [5.562752, 5.501142, 37.889744], [5.565191, 5.493893, 46.341918], [2.733134, 2.694222, 29.432472], [2.741252, 2.679642, 37.889744], [2.747574, 2.666383, 46.340368], [2.708918, 5.498588, 27.31998], [2.721923, 5.504527, 35.774599], [2.727799, 5.484795, 44.231856], [5.569305, 2.705662, 27.332471], [5.582081, 2.683027, 35.774599], [-0.049353, 2.683114, 44.223461], [2.750802, 5.539454, 23.051633], [2.752187, 5.517035, 31.543706], [2.760581, 5.497756, 40.004888], [2.768358, 5.505162, 48.450189], [5.53147, 2.677669, 31.549513], [5.543423, 2.676256, 40.004888], [5.551311, 2.653591, 48.438747]]}}, "run_times": ["r²SCAN relaxation of a strained layer in the DFT code, 4 runs (20 atoms): 38 to 65 s each on 16 vCPUs (AMD EPYC, Intel Xeon).", "r²SCAN bands and permittivity of a strained layer in the DFT code, 2 runs (20 atoms): 90 to 112 s each on 16 vCPUs (AMD EPYC, Intel Xeon).", "r²SCAN, HSE06, dielectric-dependent hybrid and spin–orbit levels of a strained layer in the DFT code, 2 runs (20 atoms): 118 to 139 s each on 16 vCPUs (AMD EPYC).", "r²SCAN relaxation of the superlattice (120 atoms): 257 s on 16 vCPUs (AMD EPYC)."]}